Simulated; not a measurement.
{"material": "P-3m1 Ag₂F(10-10) on Fddd TiGe₂(111)", "family": "joints between two conductors", "design": {"substrate": "TiGe2", "film": "Ag2F", "fit": 1}, "method": "One abrupt interface between two stoichiometric slabs in vacuum, at 0 K, with the film strained to the substrate. Indices are on the axes of each space group's standard setting. Each crystal was relaxed beforehand in r²SCAN+rVV10 in VASP. The learned potential PET-MAD ranked its faces and endings, and with D3 chose the arrangement, and but for magnetic metals and some other magnets set the film's thinning and inner displacements and each slab's far face, which DFT holds as they are. r²SCAN+rVV10 in our DFT code (PAW, 480 eV, dipole correction) relaxed up to 6 Å on each side of the interface, and the same atoms of each slab alone, for up to three pairs of endings. The values are those of the pair with the highest work of separation less the cost of its two cuts, which is the potential's less what the bare slabs gain in DFT.", "check_against_measurements": {"summary": "The works were compared with published values for 30 pairs. The 6 pairs of solid elements, whose values rest on estimated surface energies, were 0.27 J/m² off (root mean square), but the 24 of a metal on a carbide, nitride or boride, mostly measured as liquid drops and then raised by 28% (the median by which the solid metals' calculated surface energies exceed their liquids' measured surface tensions), were 1.3 J/m² too high on average, and their differences hardly beat predicting none (1.15 against 1.26 J/m²). The work functions of 41 faces, nearly all of elements, were 0.31 eV off, and 0.11 eV too low on average. Works between other compounds, and the distance, are unchecked. About a fifth of the library was added after this comparison: most of its magnets, ordered alloys and semimetals, every crystal of over 24 atoms, and those with Pr, Nd or a noble gas.", "properties": {"work of separation": {"bar": "missed, with an error in a change of 1.18 J/m², against a bar of 0.45 and 1.44 for predicting no change", "least_change_taken_as_resolved": "1.45 J/m²"}, "contact potential": {"bar": "missed, with an error in a change of 0.41 eV, against a bar of 0.30 and 0.82 for predicting no change", "least_change_taken_as_resolved": "0.45 eV"}}}, "warnings": ["Nothing tests how far the two crystals would react in time, or whether this interface could be grown. Other faces, endings or oxygen contents can give very different values."], "caution": "Some of these results are doubtful; see the notes after them.", "substrate": {"formula": "TiGe2", "space_group": "Fddd", "lattice_lengths_A": [5.016, 8.589, 8.74], "face": "(111)", "cells_in_the_ending": 1, "outer_planes_before_relaxing": "Ge, Ge at 1.0 Å, Ti at 1.3 Å, Ti at 2.3 Å", "on_the_relaxed_bare_face": "each element's outermost atom lies at a depth of 0.0 Å for Ge and 1.1 Å for Ti", "bare_work_function_eV": 4.46}, "film": {"formula": "Ag2F", "space_group": "P-3m1", "lattice_lengths_A": [2.97, 2.97, 5.714], "face": "(10-10)", "cells_in_the_ending": 1, "outer_planes_before_relaxing": "Ag, F at 0.9 Å, Ag at 1.7 Å, Ag at 2.6 Å", "on_the_relaxed_bare_face": "each element's outermost atom lies at a depth of 0.0 Å for F and 0.2 Å for Ag", "note": "The lattice lengths are the unstrained crystal's, and the bare levels the strained film's.", "bare_work_function_eV": 5.04}, "fit": "4 cells of Ag₂F(10-10) on 3 of TiGe₂(111), with [1-210] along [01-1], in 72.8 Å² and 114 atoms; the film is strained by +4.3% and +2.7% in the plane and −3.9% along its normal", "values": {"work_of_separation_J_per_m2": 1.55, "shortest_distance_across_A": 1.86, "contact_potential_eV": 0.59}, "standard_errors": {}, "definitions": {"work_of_separation_J_per_m2": "The energy to part the interface into two relaxed slabs, with the film still strained.", "shortest_distance_across_A": "The shortest distance between an atom of the substrate and one of the film.", "contact_potential_eV": "The film's work function less the substrate's, on the bare faces that join."}, "search": ["the learned potential PET-MAD, with D3's dispersion, relaxed 32 placings, and has a work of separation of 1.58 J/m² for this one", "TiGe₂ ends, before relaxing and in one cell of its face, in Ge, Ge at 1.0 Å, Ti at 1.3 Å, Ti at 2.3 Å", "Ag₂F ends, before relaxing and in one cell of its face, in Ag, F at 0.9 Å, Ag at 1.7 Å, Ag at 2.6 Å"], "other_endings": [], "bonding": "shortest distance across 1.86 Å (F–Ti, the film's atom first); contacts within 1.17 times their covalent radii and 0.7 Å of both atoms' shortest: F–Ti 1.4 per nm² at 1.86 Å, F–Ge 4.1 per nm² at 1.94–2.00 Å, Ag–Ge 9.6 per nm² at 2.44–2.81 Å, Ag–Ti 4.1 per nm² at 2.88–3.03 Å", "structure": {"cell_A": [[-3.708, 4.877, 0.0], [-11.211, -4.877, 0.0], [0.0, 0.0, 38.4]], "symbols": "Ge Ge Ti Ti Ge Ge Ge Ge Ti Ti Ge Ge Ge Ge Ti Ti Ge Ge Ge Ge Ti Ti Ge Ge Ge Ge Ti Ti Ge Ge Ge Ge Ti Ti Ge Ge Ge Ge Ti Ti Ge Ge Ge Ge Ti Ti Ge Ge Ge Ge Ti Ti Ge Ge Ag F Ag Ag F Ag Ag F Ag Ag F Ag Ag F Ag Ag F Ag Ag F Ag Ag F Ag Ag F Ag Ag F Ag Ag F Ag Ag F Ag Ag F Ag Ag F Ag Ag F Ag Ag F Ag Ag F Ag Ag F Ag Ag F Ag Ag F Ag", "substrate_atoms": 54, "positions_from_the_learned_potential_A": [[-8.65, 2.63, 7.46], [-7.21, 0.47, 8.1], [-6.1, 2.83, 8.53], [-4.84, -0.05, 9.41], [-8.56, 2.21, 9.91], [-2.4, -0.67, 10.71], [-6.08, 1.59, 11.06], [-4.89, -1.32, 12.08], [-8.6, 0.95, 12.36], [-6.13, 2.89, 13.34], [-6.18, 0.31, 13.67], [-8.68, 2.2, 14.61], [-3.7, -0.41, 14.97], [-6.16, 1.62, 15.95], [-4.97, 3.89, 16.29], [-8.7, 0.92, 17.27], [-3.88, -1.63, 17.48], [-6.32, 0.34, 18.4], [-3.68, 2.63, 7.46], [-2.24, 0.47, 8.1], [-12.34, -2.05, 8.53], [-14.79, -0.05, 9.41], [-3.59, 2.21, 9.91], [-12.34, -0.67, 10.71], [-12.32, -3.29, 11.06], [-3.62, 3.56, 12.08], [-3.63, 0.95, 12.36], [-12.38, -1.99, 13.34], [-1.22, 0.3, 13.67], [-3.72, 2.23, 14.67], [-13.59, -0.47, 15.09], [-1.27, 1.62, 15.88], [-11.11, -1.04, 16.24], [-3.75, 0.95, 17.17], [-3.11, 3.36, 18.16], [-1.3, 1.25, 18.48], [-9.91, -2.24, 7.46], [-12.19, 0.47, 8.1], [-7.37, -2.05, 8.53], [-9.82, -0.05, 9.41], [-9.83, -2.67, 9.91], [-7.37, -0.67, 10.71], [-11.05, 1.59, 11.06], [-9.86, -1.32, 12.08], [-9.87, -3.93, 12.36], [-7.38, -2.0, 13.34], [-11.19, 0.3, 13.7], [-9.97, -2.71, 14.62], [-8.69, -0.42, 14.92], [-11.07, 1.53, 16.05], [-6.23, -1.0, 16.13], [-10.1, -3.93, 17.16], [-8.7, -1.68, 17.36], [-12.19, -0.28, 18.68], [-8.47, 1.43, 30.75], [-8.94, -0.87, 30.94], [-6.34, 3.09, 29.91], [-5.08, -1.75, 28.59], [-9.34, 0.69, 28.14], [-4.95, 2.19, 27.15], [-7.67, 2.07, 26.27], [-8.13, -0.31, 25.43], [-5.76, 3.51, 24.72], [-4.73, -1.5, 23.85], [-8.82, 1.0, 22.46], [-4.6, 2.5, 22.33], [-7.29, 2.35, 21.41], [-9.48, 1.13, 18.96], [-5.16, 2.11, 19.6], [-6.62, -1.01, 30.75], [-10.8, 1.57, 30.94], [-4.49, 0.65, 29.91], [-6.93, 0.69, 28.59], [-7.49, -1.74, 28.14], [-3.1, -0.25, 27.15], [-5.81, -0.37, 26.27], [-9.99, 2.13, 25.43], [-3.9, 1.07, 24.7], [-6.62, 0.94, 23.83], [-6.94, -1.37, 22.76], [-2.69, 0.05, 22.33], [-5.33, -0.04, 21.5], [-6.52, -1.07, 19.75], [-3.21, -0.45, 19.65], [-13.15, -2.23, 30.75], [-2.41, 0.35, 30.94], [-11.02, -0.57, 29.91], [-13.46, -0.53, 28.59], [-2.81, 1.91, 28.14], [-9.63, -1.47, 27.15], [-12.34, -1.59, 26.27], [-1.6, 0.91, 25.43], [-10.4, -0.18, 24.67], [-13.1, -0.25, 23.85], [-2.27, 2.41, 22.84], [-9.3, -1.29, 22.03], [-12.08, -1.23, 21.33], [-3.49, 3.61, 20.11], [-10.43, -1.92, 19.28], [-11.3, -4.67, 30.75], [-4.26, 2.79, 30.94], [-9.17, -3.01, 29.91], [-11.61, -2.96, 28.59], [-4.66, 4.35, 28.14], [-11.48, 0.97, 27.15], [-10.49, -4.03, 26.27], [-3.45, 3.34, 25.43], [-8.58, -2.56, 24.67], [-11.24, -2.68, 23.78], [-0.39, -0.09, 22.83], [-11.17, 1.19, 22.34], [-10.14, -3.84, 21.31], [-1.37, 1.2, 20.45], [-7.95, -2.88, 19.75]], "relaxed_positions_A": [[-8.65, 2.63, 7.46], [-7.21, 0.47, 8.1], [-6.1, 2.83, 8.53], [-4.84, -0.05, 9.41], [-8.56, 2.21, 9.91], [-2.4, -0.67, 10.71], [-6.08, 1.59, 11.06], [-4.89, -1.32, 12.08], [-8.6, 0.95, 12.36], [-6.15, 2.9, 13.34], [-6.17, 0.32, 13.66], [-8.66, 2.22, 14.61], [-3.7, -0.38, 14.98], [-6.14, 1.65, 15.96], [-4.97, 3.92, 16.3], [-8.7, 0.93, 17.33], [-3.85, -1.64, 17.5], [-6.29, 0.32, 18.4], [-3.68, 2.63, 7.46], [-2.24, 0.47, 8.1], [-12.34, -2.05, 8.53], [-14.79, -0.05, 9.41], [-3.59, 2.21, 9.91], [-12.34, -0.67, 10.71], [-12.32, -3.29, 11.06], [-3.62, 3.56, 12.08], [-3.63, 0.95, 12.36], [-12.39, -1.97, 13.34], [-1.2, 0.31, 13.68], [-3.71, 2.26, 14.66], [-13.6, -0.43, 15.08], [-1.27, 1.66, 15.87], [-11.14, -1.01, 16.24], [-3.74, 0.95, 17.18], [-3.09, 3.37, 18.17], [-1.25, 1.35, 18.48], [-9.91, -2.24, 7.46], [-12.19, 0.47, 8.1], [-7.37, -2.05, 8.53], [-9.82, -0.05, 9.41], [-9.83, -2.67, 9.91], [-7.37, -0.67, 10.71], [-11.05, 1.59, 11.06], [-9.86, -1.32, 12.08], [-9.87, -3.93, 12.36], [-7.39, -1.98, 13.36], [-11.17, 0.31, 13.71], [-9.95, -2.68, 14.62], [-8.69, -0.39, 14.94], [-11.07, 1.54, 16.09], [-6.23, -0.98, 16.11], [-10.06, -3.89, 17.18], [-8.66, -1.64, 17.37], [-12.17, -0.29, 18.69], [-8.46, 1.42, 30.73], [-8.93, -0.88, 30.92], [-6.33, 3.08, 29.89], [-5.06, -1.75, 28.57], [-9.33, 0.69, 28.12], [-4.94, 2.18, 27.13], [-7.65, 2.06, 26.26], [-8.12, -0.32, 25.41], [-5.77, 3.49, 24.73], [-4.71, -1.52, 23.83], [-8.8, 0.99, 22.48], [-4.61, 2.5, 22.36], [-7.26, 2.35, 21.41], [-9.45, 1.16, 19.02], [-5.14, 2.09, 19.62], [-6.61, -1.01, 30.73], [-10.78, 1.56, 30.92], [-4.48, 0.64, 29.89], [-6.92, 0.69, 28.57], [-7.47, -1.75, 28.12], [-3.08, -0.25, 27.13], [-5.8, -0.38, 26.26], [-9.97, 2.12, 25.41], [-3.92, 1.05, 24.69], [-6.61, 0.94, 23.83], [-6.94, -1.39, 22.77], [-2.69, 0.03, 22.35], [-5.29, -0.03, 21.53], [-6.51, -1.02, 19.77], [-3.19, -0.44, 19.64], [-13.14, -2.23, 30.73], [-2.4, 0.34, 30.92], [-11.01, -0.58, 29.89], [-13.45, -0.53, 28.57], [-2.8, 1.91, 28.12], [-9.62, -1.47, 27.13], [-12.33, -1.6, 26.26], [-1.59, 0.9, 25.41], [-10.4, -0.19, 24.66], [-13.09, -0.27, 23.85], [-2.27, 2.39, 22.83], [-9.31, -1.32, 22.04], [-12.06, -1.24, 21.32], [-3.49, 3.63, 20.12], [-10.38, -1.88, 19.29], [-11.28, -4.67, 30.73], [-4.25, 2.78, 30.92], [-9.16, -3.02, 29.89], [-11.6, -2.97, 28.57], [-4.65, 4.34, 28.12], [-11.47, 0.96, 27.13], [-10.48, -4.03, 26.26], [-3.44, 3.34, 25.41], [-8.59, -2.58, 24.66], [-11.23, -2.68, 23.76], [-0.37, -0.08, 22.86], [-11.17, 1.18, 22.35], [-10.13, -3.86, 21.26], [-1.4, 1.19, 20.44], [-7.93, -2.88, 19.76]], "largest_force_eV_per_A": 0.017}, "notes_on_the_results": {"warnings": ["The joined cell has rearranged, moving an atom of F in Ag₂F by 1.9 Å, and another search could end elsewhere.", "The crystals have begun to react or mix, and the values include that. These atoms have lost at least half of their shortest bonds to their own crystal, and are bonded to the other: 1 F of Ag₂F (from Ag to Ti), 2 Ag of Ag₂F (from F to Ge) and 1 F of Ag₂F (from Ag to Ge).", "Alone, the slab of Ag₂F has rearranged, moving an atom of Ag by 1.4 Å. Its bare levels are that slab's, and the work is measured against it.", "In the joined cell, through much of the slab of Ag₂F, some distances between neighbours have changed by about 0.3 Å beyond any strain, so it may no longer have the structure that is named."]}, "run_times": ["structure search with the learned potential PET-MAD and D3 (114 atoms): 231 s on 16 vCPUs (AMD EPYC).", "r²SCAN+rVV10 relaxation of a slab in our DFT code, 3 runs (54 to 114 atoms): 64 to 360 s each on 16 vCPUs (AMD EPYC).", "r²SCAN+rVV10 single point of a slab in our DFT code (114 atoms): 167 s on 60 vCPUs (AMD EPYC).", "r²SCAN+rVV10 single point of a slab in our DFT code, 2 runs (54 to 60 atoms): 69 to 110 s each on 16 vCPUs (AMD EPYC, Intel Xeon)."]}